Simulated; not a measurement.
{"material": "amorphous Hf₆₀Cu₄₀", "nominal_atomic_percent": {"Cu": 40.0, "Hf": 60.0}, "how_its_cells_were_made": "The learned potential PET-MAD-S 1.6 cooled 6 melts of about 100 atoms (starting temperature 2100 to 2500 K) at 16 to 20 K/ps, with its pressure corrected to DFT's, to 45% of their starting temperature, and then to 300 K in a few ps. VASP, in r²SCAN at one k-point, without spin, then relaxed each glass's atoms and volume at 0 K. So fast a quench leaves more disorder than a real glass has, and the composition may really crystallise or unmix.", "cell": "Number 4 of 6. One cell's values scatter about the glass's.", "atoms_in_the_cell": {"Cu": 40, "Hf": 60}, "structure": {"method": "A learned potential's quench, relaxed in r²SCAN by VASP.", "cubic_cell_side_angstrom": 12.155, "positions_angstrom": {"Cu": [[2.71, 10.78, 6.21], [4.12, 3.46, 11.79], [3.51, 1.13, 2.73], [12.05, 11.59, 8.23], [11.39, 7.14, 5.53], [5.67, 3.74, 1.64], [6.04, 1.74, 3.4], [3.02, 8.43, 10.13], [7.04, 3.18, 11.35], [9.4, 10.87, 0.56], [3.01, 3.9, 1.71], [10.03, 10.19, 7.31], [5.3, 10.62, 7.12], [1.33, 10.49, 1.2], [10.41, 1.34, 1.65], [7.2, 0.17, 6.84], [3.67, 1.11, 10.65], [11.14, 6.31, 1.27], [0.67, 0.6, 2.59], [11.91, 4.2, 9.91], [5.98, 5.36, 11.1], [3.63, 11.86, 0.58], [7.98, 1.56, 5.07], [11.59, 2.61, 0.07], [6.23, 0.68, 10.4], [10.0, 3.02, 8.93], [8.38, 9.17, 10.92], [9.4, 11.48, 4.92], [8.16, 2.75, 1.33], [11.69, 12.12, 0.14], [6.83, 11.54, 4.6], [5.17, 0.87, 8.08], [11.46, 9.59, 0.21], [4.71, 5.71, 2.54], [1.75, 4.02, 5.05], [0.82, 3.09, 2.76], [8.1, 6.7, 11.09], [0.57, 8.99, 10.24], [10.27, 9.14, 5.01], [1.74, 10.13, 8.43]], "Hf": [[4.05, 6.26, 5.44], [10.71, 5.51, 8.06], [1.48, 5.79, 6.97], [1.96, 1.73, 0.52], [0.89, 4.78, 0.09], [5.83, 8.14, 10.28], [3.31, 7.98, 2.63], [7.43, 10.85, 8.97], [10.87, 11.05, 2.72], [7.8, 9.59, 6.04], [1.69, 8.19, 5.09], [3.38, 3.1, 6.97], [3.86, 9.37, 0.15], [4.25, 5.66, 8.63], [9.16, 3.46, 6.4], [6.74, 10.7, 0.04], [6.18, 8.01, 1.18], [8.88, 0.98, 11.48], [8.09, 9.53, 3.09], [11.74, 1.41, 9.96], [6.12, 7.77, 7.37], [2.3, 0.65, 8.06], [0.03, 10.98, 5.62], [4.39, 10.88, 9.59], [9.28, 8.12, 0.9], [8.82, 8.1, 8.57], [1.76, 1.46, 4.96], [7.57, 5.23, 8.82], [4.16, 3.48, 4.04], [11.91, 8.37, 2.96], [9.58, 4.22, 11.19], [5.28, 10.94, 2.56], [3.3, 8.33, 7.51], [10.82, 7.14, 10.68], [11.4, 4.68, 5.01], [10.48, 10.51, 10.03], [1.61, 11.3, 10.78], [5.65, 1.34, 0.71], [1.18, 7.79, 0.35], [1.45, 5.74, 3.04], [11.89, 8.32, 7.82], [4.76, 9.23, 4.91], [10.78, 1.64, 4.37], [7.71, 2.05, 8.74], [6.17, 3.87, 6.49], [6.55, 6.98, 3.9], [2.2, 3.29, 9.8], [9.88, 0.59, 7.29], [0.11, 2.76, 7.24], [10.41, 3.98, 2.17], [1.4, 6.37, 9.78], [7.7, 5.39, 1.22], [2.37, 10.84, 3.52], [3.72, 6.19, 12.14], [7.63, 4.04, 3.81], [8.39, 6.37, 6.15], [9.45, 6.58, 3.51], [8.13, 0.33, 2.48], [5.21, 3.09, 9.45], [4.61, 0.58, 5.45]]}}, "density": {"method": "The volume that VASP's r²SCAN gave after the learned potential's quench.", "known_error": "Against 31 measured amorphous metals it was 3% high on average, and its root-mean-square error in a change was 9%.", "g_per_cm3": 12.3}, "resistivity": {"method": "Calculated by the Kubo–Greenwood formula, in r²SCAN without spin, by our plane-wave PAW DFT code, at 500 eV on a shifted 3×3×3 mesh. The formula's delta function is broadened to a half-width of 0.1 eV at 1/e of its height. The conductivity is averaged over the axes. The structure is VASP's relaxed one, with no thermal motion, so the temperature enters only by the Fermi function. Spin–orbit coupling, localisation beyond the cell, and a real sample's impurities, voids and surfaces are left out.", "known_error": "It narrowly missed our bar on 93 measured amorphous metals with under 40% of Mn, Fe and Co. It was about 10% low on average, and the root-mean-square error of the logarithm was 26% (32% among films), against 53% for one constant. By a split made afterwards, the 71 that are based on transition metals give 21% against 28%, with 83% of clearly different pairs in the right order, where our bar is 85%. All ten that measure over 300 µΩ cm came out at 0.4 to 0.7 of that. Only one of the 93 held nitrogen, and none was a boride or phosphide of an early transition metal.", "at_300_k_microohm_cm": 202.0, "at_other_broadenings_microohm_cm": {"0.05 eV": 207.0, "0.2 eV": 195.0, "0.4 eV": 178.0}, "notes_on_the_results": {"cautions": ["The ten checked alloys that were calculated at over 200 µΩ cm came out at 0.5 to 1.4 of their measured values, and mostly too low."]}}, "density_of_states": {"method": "Our sums over the same levels, in r²SCAN without spin, by our plane-wave PAW DFT code, each broadened by exp(−x²/s²) with s = 0.15 eV, and counting both spins.", "known_error": "It wasn't checked against measurements. A measured Sommerfeld coefficient is larger than the bare one, by the electrons' coupling to vibrations and spins.", "at_the_fermi_level_per_ev_and_atom": 0.79}, "run_times": ["r²SCAN ground state and Kubo–Greenwood sums in our DFT code (100 atoms): 703 s on 16 vCPUs (AMD EPYC)."]}